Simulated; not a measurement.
{"formula": "Nb3GeC2", "space_group": "P6_3/mmc", "property": "orbital make-up of the electronic states", "method": {"name": "r²SCAN, with Löwdin's projections of the states", "program": "our DFT code", "known_error": "In our tests on 61 crystals, our DFT code and VASP agreed within 0.05 eV on a centre and 1 point on a share nine times in ten, but another choice of orbitals often changes a share by 10 to 60% of itself, and typically moves a centre by 0.1 eV, or by 0.3 for an early metal's d and 0.7 for a metal's p."}, "notes": ["Our DFT code projects the states on free atoms' orbitals, made orthogonal by Löwdin's method, and our own script averages over energy, so counts and shares are approximate.", "A shell's centre is the mean energy of the middle 80% of its filled states, over all its element's atoms, and its marks are the means around their 10% and 90% points. Its count includes its share of the bonds, so a formally empty shell has one too.", "Energies are from the Fermi level, and states are counted down to −17 eV. A shell may have gaps between its marks, so its centre is a mean and needn't be a level. Weight in a distant band can pull a mark far out, and the centre too.", "Densities of states are of both spins, and are converged to about 5%, except beside narrow peaks and in dips. Those at the Fermi level are averaged over about 0.1 eV, so beside a steep edge they take in its tail.", "The rest of the states lies in shells that aren't named, such as most elements' outer s, or in no orbital, as between the atoms. Most metals' empty p shells aren't projected on, so their neighbours' counts and shares take in part of that weight."], "values": {"filled_shells": {"Nb 4d": {"electrons_per_atom": 4.1, "centre_eV": -3.88, "lower_mark_eV": null, "upper_mark_eV": -0.7}, "Ge 4s": {"electrons_per_atom": 1.4, "centre_eV": -9.15, "lower_mark_eV": -11.1, "upper_mark_eV": -4.8}, "Ge 4p": {"electrons_per_atom": 2.7, "centre_eV": -3.67, "lower_mark_eV": -7.3, "upper_mark_eV": -1.5}, "C 2p": {"electrons_per_atom": 3.2, "centre_eV": -4.73, "lower_mark_eV": -6.3, "upper_mark_eV": -2.7}}, "states_at_the_fermi_level_per_eV_per_atom": 0.46, "mean_states_per_eV_per_atom_in_ranges_from_the_fermi_level": {"−1.5 to 0 eV": 0.34, "−0.3 to 0 eV": 0.49, "0 to 0.3 eV": 0.5, "0 to 1.5 eV": 0.55}, "shares_at_the_fermi_level_percent": {"Nb 4d": 76, "Ge 4p": 10, "C 2p": 9, "Ge 4s": 3, "the rest": 3}, "states_at_the_fermi_level_per_eV_per_atom_of_its_element": {"Nb 4d": 0.69, "Ge 4s": 0.075, "Ge 4p": 0.26, "C 2p": 0.13}}, "structure": {"cell": {"a": 3.162, "c": 18.405}, "sites": [["Nb", "2a", 0, 0, 0], ["Nb", "4f", "1/3", "2/3", 0.1369], ["Ge", "2b", 0, 0, 0.25], ["C", "4f", "1/3", "2/3", 0.5713]], "relaxed_in": "r²SCAN", "starting_structure": "a calculated one from the Open Quantum Materials Database"}, "ground_state": {"method": "r²SCAN", "program": "our DFT code", "energy_above_hull_meV_per_atom": 33, "magnetic_order": "none"}, "notes_on_the_results": {"notes": ["Part of Nb 4d lies far down, among the s bands, which pull its lower mark down to −9.1 eV, so that isn't given as a value.", "Within 1.5 eV of the Fermi level the density of states, per eV and atom and averaged over about 0.1 eV, is highest (0.63) at +0.80 eV. Within 1.5 eV of the Fermi level it is lowest (0.25) at −0.65 eV."]}, "run_times": {"this_property": ["Our DFT code, r²SCAN single point with density of states (12 atoms, 507 k-points, 2,304-point k-mesh for the density of states): 16 s on 16 vCPUs (AMD EPYC)."]}}